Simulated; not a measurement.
{"formula": "Li3Pd4Sb", "space_group": "I4/mmm", "property": "band gap", "method": {"name": "HSE06, without phonons or spin–orbit coupling, but for the values that name the coupling", "program": "dft", "known_error": "In our tests HSE06 closed several narrow gaps, of up to 0.3 eV, and an optical one of 0.75 eV. A zero can also be false where the real crystal has a lower symmetry."}, "structure": {"cell": {"a": 4.43, "c": 11.736}, "sites": [["Li", "2a", 0, 0, 0], ["Li", "4e", 0, 0, 0.2457], ["Pd", "8g", 0, 0.5, 0.129], ["Sb", "2b", 0, 0, 0.5]], "relaxed_in": "r²SCAN", "starting_structure": "a calculated one from the Alexandria database"}, "values": {"band_gap_eV": 0.0, "band_gap_with_spin_orbit_eV": 0.0}, "ground_state": {"method": "r²SCAN", "program": "dft", "energy_above_hull_meV_per_atom": 7, "band_gap_eV": 0.0, "band_gap_with_spin_orbit_eV": 0.0, "magnetic_order": "none"}, "notes_on_the_results": {"notes": ["When HSE06 is made self-consistent with spin–orbit coupling, there is still no gap."]}, "run_times": {"this_property": ["HSE06 single point with band energies (8 atoms, 147 k-points, bands at 9 k-points): 20 s on 16 vCPUs (AMD EPYC).", "r²SCAN+SOC single point with band energies (8 atoms, 243 k-points, with a search for the band edges over many further k-points): 16 s on 16 vCPUs (Intel Xeon).", "HSE06+SOC single point with band energies (8 atoms, 147 k-points, bands at 2 k-points): 3.4 min on 16 vCPUs (Intel Xeon).", "Together these used 63 vCPU-minutes."]}}